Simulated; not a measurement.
{"formula": "Pb5Bi2Se8", "space_group": "P-3m1", "property": "relaxed structure and formation energy", "method": {"name": "r²SCAN+rVV10", "program": "dft", "known_error": "On layered crystals in our tests, it missed measured formation enthalpies by 0.08 eV per atom and volumes by 1.9% on average. Its competing phases and elements may have used any of our builds. Put on one zero, their energies agreed within 0.13 meV per atom in nine of ten, but about one magnetic run in fifty ended in another state."}, "notes": ["The values with spin–orbit coupling rest on a further run, with no atom moved. All the others leave it out. In our tests on four compounds of Pb, formation energies lay 0.12 eV per atom below measured enthalpies on average without the coupling, and 0.03 below with it.", "The hull is built from a list of measured and predicted phases of these elements, in the same method. Most of those were relaxed by a learned potential and then loosely by DFT, which in a few left the potential's cell as it was.", "Without spin–orbit coupling, which lowers free atoms of Tl, Pb, Bi and Po, the cohesive energy is too high.", "A label such as Pb1 counts that element's sites, in the structure's order.", "The formation energy is relative to fcc Pb, rhombohedral Bi and trigonal Se.", "Our list of phases has no other structure of this formula, so none was compared.", "Its two gaps alone don't show whether spin–orbit coupling has inverted the bands.", "Without spin–orbit coupling, the gap in r²SCAN+rVV10 of a compound of Pb, Bi or Po can be far wider than the real one, as it is in PbTe and Bi₂Te₃.", "With spin–orbit coupling a gap in r²SCAN+rVV10 is usually too narrow, unless the bands are inverted, so it needn't be nearer the real one than the gap without."], "caution": "Some of these results are doubtful; see the notes after them.", "values": {"formation_energy_eV_per_atom": -0.588, "energy_above_hull_meV_per_atom": 4, "cohesive_energy_eV_per_atom": 3.4, "band_gap_eV": 0.62, "gap_is_direct": true, "least_direct_gap_eV": 0.62, "density_g_per_cm3": 7.98, "volume_Å3_per_atom": 28.93, "magnetic_order": "none", "formation_energy_with_spin_orbit_eV_per_atom": -0.485, "band_gap_with_spin_orbit_eV": 0.16, "least_direct_gap_with_spin_orbit_eV": 0.16, "dimensions_of_bonding": 2, "is_polar": false, "nearest_neighbours_Å": {"Bi–Se": 2.87, "Pb–Se": 3.05}, "neighbours": {"Pb1, Pb2 and Pb3": "6 Se at 3.05 to 3.06 Å [PbSe₆ octahedron]", "Bi": "6 Se (3 at 2.87 and 3 at 3.11 Å) [BiSe₆ octahedron, angles 87 to 96°]", "Se1 and Se4": "6 Pb at 3.05 to 3.06 Å", "Se2": "3 Pb at 3.05 Å and 3 Bi at 3.11 Å", "Se3": "3 Bi at 2.87 Å"}, "lowest_mixture_of_other_formulas": [{"formula": "PbSe", "space_group": "Fm-3m", "share_of_atoms": 0.667, "formation_energy_eV_per_atom": -0.669, "structure_is_from": "the Materials Project"}, {"formula": "Bi2Se3", "space_group": "R-3m", "share_of_atoms": 0.333, "formation_energy_eV_per_atom": -0.439, "structure_is_from": "the Materials Project"}], "energy_above_that_mixture_meV_per_atom": 4}, "structure": {"cell": {"a": 4.269, "c": 27.502}, "sites": [["Pb", "1a", 0, 0, 0], ["Pb", "2d", "1/3", "2/3", 0.1314], ["Pb", "2d", "1/3", "2/3", 0.7368], ["Bi", "2c", 0, 0, 0.3972], ["Se", "2c", 0, 0, 0.197], ["Se", "2d", "1/3", "2/3", 0.3284], ["Se", "2d", "1/3", "2/3", 0.5492], ["Se", "2d", "1/3", "2/3", 0.9344]], "relaxed_in": "r²SCAN+rVV10", "before_relaxation": {"source": "a calculated one, made by putting other elements into a structure from the Materials Project or the Crystallography Open Database and relaxing it with the learned potential PET-OMat", "space_group": "P-3m1", "cell": {"a": 4.319, "c": 28.277}, "sites": [["Pb", "1a", 0, 0, 0], ["Pb", "2d", "1/3", "2/3", 0.1296], ["Pb", "2d", "1/3", "2/3", 0.7406], ["Bi", "2c", 0, 0, 0.3901], ["Se", "2c", 0, 0, 0.1938], ["Se", "2d", "1/3", "2/3", 0.3227], ["Se", "2d", "1/3", "2/3", 0.5574], ["Se", "2d", "1/3", "2/3", 0.9354]]}}, "notes_on_the_results": {"notes": ["DFT reaches this structure both by itself and after a learned potential has taken the relaxation's first steps. No distortion of lower symmetry was looked for, except any that an order of spins or orbitals brings, so the crystal may be unstable against one.", "With a gap as narrow as this crystal's, r²SCAN+rVV10 can put the wrong valley lowest, as it does in Ge.", "Through their 6 Se, Pb1 and Pb2 each share edges with 12 Pb, and corners with 6 Pb (Pb–Se–Pb 180°). Through its 6 Se, Pb3 shares edges with 9 Pb and 3 Bi, and corners with 3 Pb (Pb–Se–Pb 180°) and 3 Bi. Through its 6 Se, Bi shares edges with 3 Pb and 6 Bi, and corners with 3 Pb.", "The strongest bonds, judged by their lengths, form layers, and the shortest contact between those is Se–Se at 3.66 Å.", "No moments survive from a start with parallel spins.", "The band gap is direct, at A."]}, "run_times": {"relaxation_and_ground_state": ["The learned potential PET-MAD, first guess at the structure, which DFT may not use (15 atoms): 17 s on 4 vCPUs (AMD EPYC).", "r²SCAN+rVV10 single point, 3 runs (15 atoms): from 6 s (36 k-points) to 24 s (27 k-points, spin-polarised) on 4 vCPUs, summing to 52 s.", "r²SCAN+rVV10 relaxation, 3 runs (15 atoms): from 25 s (27 k-points, 6 steps) to 54 s (98 k-points, 7 steps) on 4 vCPUs, summing to 2.1 min.", "r²SCAN+rVV10 single point with band energies, 2 runs (15 atoms, 144 k-points): 21 s (bands at 5 k-points) and 27 s (bands at 52 k-points) on 4 vCPUs.", "r²SCAN+rVV10+SOC single point with band energies (15 atoms, 36 k-points, bands at 9 k-points): 55 s on 4 vCPUs (Intel Xeon 6975P-C).", "r²SCAN+rVV10+SOC single point with band energies (15 atoms, 36 k-points, with a search for the band edges over many further k-points): 14 s on 16 vCPUs (AMD EPYC).", "Together these used 24 vCPU-minutes."]}}